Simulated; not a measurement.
{"formula": "NaSnICl2", "space_group": "P2_1/m", "property": "band gap", "method": {"name": "HSE06, without phonons or spin–orbit coupling, but for the values that name the coupling", "program": "dft", "known_error": "In our tests on 31 oxides and halides of Zn, Cd, Ga, In, Ge, Sn or Sb, HSE06's gap was nearly always narrower than the measured one, by 0.55 eV on average."}, "notes": ["HSE06's band edges were sought on its k-mesh, at points where the ground state's bands lie at or near their edges, and where its own levels pointed to a narrower gap. So a place that symmetry doesn't fix is usually taken from those bands, and is only rough.", "The change that spin–orbit coupling makes to the gap is from HSE06 made self-consistent with it.", "If this is a halide perovskite, its gap with the coupling is far too narrow: in our tests by 0.5 eV with germanium, and in static cubic cells by 1.1 to 2.1 with tin and 1.5 with lead.", "Coordinates of k are in the reciprocal axes of the conventional cell."], "caution": "The crystal's structure or ground state is in some doubt; see the notes after the results.", "values": {"band_gap_eV": 3.5, "gap_type": "indirect", "valence_top_at": "Γ", "conduction_bottom_at": "near k = (0, 0.33, 0)", "least_direct_gap_eV": 3.58, "least_direct_gap_at": "near k = (0.33, 0, 0.33)", "band_gap_with_spin_orbit_eV": 3.36, "least_direct_gap_with_spin_orbit_eV": 3.44}, "structure": {"cell": {"a": 11.459, "b": 4.188, "c": 6.61, "beta": 101.08}, "sites": [["Na", "2e", 0.023, 0.25, 0.2447], ["Sn", "2e", 0.3016, 0.25, 0.9522], ["I", "2e", 0.5919, 0.25, 0.2963], ["Cl", "2e", 0.1179, 0.25, 0.6553], ["Cl", "2e", 0.8478, 0.25, -0.1101]], "relaxed_in": "r²SCAN+rVV10", "starting_structure": "a calculated one from the Alexandria database"}, "ground_state": {"method": "r²SCAN+rVV10", "program": "dft", "energy_above_hull_meV_per_atom": 45, "band_gap_eV": 3.02, "band_gap_with_spin_orbit_eV": 2.9, "magnetic_order": "none"}, "notes_on_the_results": {"notes": ["The remaining notes are on the crystal's structure and ground state.", "The crystal's relaxation moved far from the starting structure."]}, "run_times": {"this_property": ["HSE06 single point with band energies, 2 runs (10 atoms): 14 s (18 k-points, bands at 8 k-points) and 21 s (12 k-points, bands at 2 k-points) on 16 vCPUs (Intel Xeon).", "HSE06+SOC single point with band energies (10 atoms, 12 k-points, bands at 2 k-points): 40 s on 16 vCPUs (AMD EPYC).", "Together these used 20 vCPU-minutes."]}}